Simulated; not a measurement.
{"formula": "Rb2PtAs2", "space_group": "Cmcm", "property": "effective masses", "method": {"name": "r²SCAN+rVV10 without spin–orbit coupling or phonons, as the bare bands' conductivity masses, averaged over each edge's carriers at 300 K", "program": "The DFT code and BoltzTraP2 26.3.1"}, "notes": ["A carrier's mass is the harmonic mean over directions.", "The distance to the next band is the least at one k-point, among the states within 0.1 eV of the edge.", "Spin–orbit coupling on its heavy atoms can change the masses markedly.", "Values are capped at 50 mₑ. A heavier mass is only rough, and the interpolation's noise can make it far too light.", "Coordinates of k are in the reciprocal axes of the conventional cell."], "caution": "Some of these results are doubtful; see the notes after them.", "structure": {"cell": {"a": 6.592, "b": 14.595, "c": 6.214}, "sites": [["Rb", "4c", 0, 0.2048, 0.25], ["Rb", "4c", 0, 0.5848, 0.25], ["Pt", "4a", 0, 0, 0], ["As", "8g", 0.1837, 0.8937, 0.25]], "relaxed_in": "r²SCAN+rVV10", "starting_structure": "a calculated one from the Materials Project"}, "values": {"electron_mass_mₑ": 0.63, "electron_masses_by_direction_mₑ": {"along a": 0.26, "along c": 1.4, "along b": 4.3}, "electron_density_of_states_mass_mₑ": 3.1, "effective_density_of_conduction_states_at_300_K_per_cm3": 1.4e+20, "conduction_bottom_at": "near k = (0.53, 0, 0.29)", "distance_to_the_next_conduction_band_eV": 0.0, "hole_mass_mₑ": 0.67, "hole_masses_by_direction_mₑ": {"along c": 0.23, "along a": "over 50", "along b": "over 50"}, "hole_density_of_states_mass_mₑ": 5.8, "effective_density_of_valence_states_at_300_K_per_cm3": 3.5e+20, "valence_top_at": "Γ", "distance_to_the_next_valence_band_eV": 0.71}, "ground_state": {"method": "r²SCAN+rVV10", "program": "dft", "energy_above_hull_meV_per_atom": 0, "magnetic_order": "none"}, "notes_on_the_results": {"notes": ["The conduction band comes within 0.02 eV of its bottom at a point near k = (0.49, 0, 0) too.", "Holes, whose edge lies at Γ: 0.23 mₑ along c, 370 along a and 790 along b, with a harmonic mean of 0.67. Their density-of-states mass, with all bands and valleys, is 5.79 mₑ. At the edge's own wavevector, the next band lies 1.06 eV lower. Among the states within 0.1 eV of the edge, that vertical distance falls to about 0.71 eV.", "With spin–orbit coupling the valence top is at the zone-boundary point k = (0, 1, 0), so the holes' masses may differ from these.", "The gap of these bands, 0.58 eV, is well under HSE06's with spin–orbit coupling, 1.15, so a light band's mass is probably too light.", "The remaining notes are on the crystal's structure and ground state.", "An estimate puts this formula's other structure higher. It rests on a stored DFT result in the DFT code's r²SCAN, shifted by a fit to the scale of the DFT code's r²SCAN+rVV10. Only the shift depends on a structure that a learned potential relaxed.", "At its size, the gap in r²SCAN+rVV10 is typically 20 to 40% too narrow, by our tests, and can be under half the real one."], "on_the_method": {"known_error": "These bands' gap is far from HSE06's, which our tests don't cover, and a light band's mass can then be off by a factor of two or more."}}, "run_times": {"this_property": ["r²SCAN+rVV10 single point with band energies, 6 runs (10 atoms, 96 k-points): from 9 s (bands at 42 k-points) to 19 s (bands at 320 k-points) on 16 vCPUs (AMD EPYC), summing to 89 s.", "r²SCAN+rVV10 single point with band energies (10 atoms, 96 k-points, bands at 2 k-points): 10 s on 4 vCPUs (AMD EPYC).", "BoltzTraP2, band interpolation and Boltzmann transport (10 atoms, 3 bands, 723 irreducible k-points): 20 s on 4 vCPUs (AMD EPYC).", "Together these used 26 vCPU-minutes."]}}